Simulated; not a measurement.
{"formula": "ZrIr3B4", "space_group": "P6_3/m", "property": "relaxed structure and formation energy", "method": {"name": "r²SCAN", "program": "our DFT code", "known_error": "On alloys and other crystals with few anions or none in our tests, it missed measured formation enthalpies by 0.05 eV per atom and volumes by 1.5% on average. Its competing phases and elements may have used one too. Put on one zero, their energies agreed within 0.13 meV per atom in nine of ten, but about one magnetic run in fifty ended in another state."}, "notes": ["A learned potential took the relaxation's first steps, and DFT finished it. No distortion of lower symmetry was looked for, except any that an order of spins or orbitals brings, so the crystal may be unstable against one.", "The values with spin–orbit coupling rest on a further run, with no atom moved. All the others leave it out. In our tests on six compounds, our DFT code and VASP differed by 0.01 eV per atom on average in the coupling's effect on the formation energy.", "The hull is built from a list of measured and predicted phases of these elements, in the same method. Most of those were relaxed by a learned potential and then loosely by DFT, which in a few left the potential's cell as it was.", "In our tests the cohesive energies of 22 transition metals missed by 0.4 eV per atom on average, and a compound carries its elements' errors in proportion.", "The states at the Fermi level are averaged over about 0.1 eV.", "A label such as B1 counts that element's sites, in the structure's order.", "The formation energy is relative to ω-Zr (lower in r²SCAN than its usual form), fcc Ir and α-rhombohedral B.", "Our list of phases has no other structure of this formula, so none was compared."], "values": {"formation_energy_eV_per_atom": -0.57, "energy_above_hull_meV_per_atom": 4, "cohesive_energy_eV_per_atom": 7.05, "band_gap_eV": 0.0, "states_at_fermi_level_per_eV_per_atom": 0.32, "unenhanced_sommerfeld_coefficient_mJ_per_K2_per_mol_of_atoms": 0.76, "density_g_per_cm3": 13.44, "volume_Å3_per_atom": 10.98, "magnetic_order": "none", "formation_energy_with_spin_orbit_eV_per_atom": -0.555, "band_gap_with_spin_orbit_eV": 0.0, "states_at_fermi_level_with_spin_orbit_per_eV_per_atom": 0.33, "dimensions_of_bonding": 3, "is_polar": false, "nearest_neighbours_Å": {"B–B": 1.76, "Ir–B": 2.15, "Zr–B": 2.59}, "neighbours": {"Zr": "9 B (3 at 2.59 and 6 at 2.63 Å) and 9 Ir (6 at 2.91 and 3 at 3.10 Å)", "Ir": "6 B (4 at 2.15 to 2.17 and 2 at 2.45 Å), 4 Ir at 2.88 Å and 3 Zr (2 at 2.91 and 1 at 3.10 Å)", "B1": "2 B at 1.76 Å (180° apart) and 6 Ir at 2.45 Å", "B2": "4 Ir (1 at 2.15, 1 at 2.16 and 2 at 2.17 Å), 2 B at 2.23 Å and 3 Zr (1 at 2.59 and 2 at 2.63 Å)"}, "shortest_distances_of_other_pairs_Å": {"Zr–Zr": 3.53}, "lowest_mixture_of_other_formulas": [{"formula": "Zr4Ir12B15", "space_group": "P-1", "share_of_atoms": 0.775, "formation_energy_eV_per_atom": -0.588, "structure_is_from": "the Materials Project"}, {"formula": "IrB", "space_group": "Cmcm", "share_of_atoms": 0.15, "formation_energy_eV_per_atom": -0.26, "structure_is_by_analogy": true}, {"formula": "ZrB2", "space_group": "P6/mmm", "share_of_atoms": 0.075, "formation_energy_eV_per_atom": -1.063, "structure_is_from": "the Materials Project"}], "energy_above_that_mixture_meV_per_atom": 4}, "structure": {"cell": {"a": 7.585, "c": 3.527}, "sites": [["Zr", "2c", "1/3", "2/3", 0.25], ["Ir", "6h", 0.3309, 0.074, 0.25], ["B", "2b", 0, 0, 0], ["B", "6h", 0.4474, 0.3967, 0.25]], "relaxed_in": "r²SCAN", "before_relaxation": {"source": "a calculated one from the Materials Project", "space_group": "P6_3/m", "cell": {"a": 7.606, "c": 3.526}, "sites": [["Zr", "2c", "1/3", "2/3", 0.25], ["Ir", "6h", 0.3316, 0.0743, 0.25], ["B", "2b", 0, 0, 0], ["B", "6h", 0.4474, 0.3965, 0.25]]}}, "notes_on_the_results": {"notes": ["The relaxed crystal is itself among the listed phases, one from the Materials Project, and the Materials Project or the COD lists a sample in its space group.", "No lower state came from starting with parallel spins."]}, "run_times": {"relaxation_and_ground_state": ["Our DFT code, r²SCAN single point, 2 runs (16 atoms): 11 s (63 k-points, spin-polarised) and 12 s (250 k-points, light settings) on 4 vCPUs.", "Our DFT code, r²SCAN single point, 3 runs (16 atoms): from 7 s to 8 s (both of those: 250 k-points, spin-polarised, light settings) on 16 vCPUs (AMD EPYC), summing to 22 s.", "Our DFT code, r²SCAN relaxation (16 atoms, 275 k-points, 6 steps): 8 s on 16 vCPUs (AMD EPYC).", "Our DFT code, r²SCAN single point with band energies (16 atoms, 297 k-points, bands at 166 k-points): 12 s on 16 vCPUs (AMD EPYC).", "Our DFT code, r²SCAN single point with density of states (16 atoms, 128 k-points, 1,024-point k-mesh for the density of states): 7 s on 16 vCPUs (AMD EPYC).", "Our DFT code, r²SCAN+SOC single point with density of states (16 atoms, 128 k-points, 1,024-point k-mesh for the density of states): 16 s on 16 vCPUs (AMD EPYC).", "Together these used 19 vCPU-minutes."]}}